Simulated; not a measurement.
{"material": "amorphous Hf₀.₈Mg₀.₂O₁.₁N₀.₄₇ on 4H-SiC", "family": "amorphous insulators on GaN and silicon carbide", "design": {"channel": "4H-SiC", "host": "Hf", "guest": "Mg", "share": 0.2, "nitrogen": 0.3}, "what": "one periodic stack of amorphous Hf₀.₈Mg₀.₂O₁.₁N₀.₄₇ and 4H-SiC(0001), with two interfaces", "formula": "Hf32Mg8C120H24N22O51Si120", "method": "Quenched from the melt with the learned potential PET-MAD, and partly relaxed in r²SCAN with the channel's inner planes held. The barriers use this stack's line-up, HSE06 edges for the channel, and dielectric-dependent PBE0 edges for the vibrating glass. The channel is two mirrored halves, whose backs are capped with hydrogen and face each other across a gap.", "check_against_measurements": {"summary": "Barriers for holes were compared with 18 photoemission values from three groups, mostly of simple oxides on GaN. A change of insulator within one group's values was 0.63 eV off, against 1.03 eV for predicting no change, but among the metal oxides alone it was hardly better than predicting no change. Barriers for electrons failed the same check (1.6 eV off, no better than no change), and oxynitrides, the interface's own dipole and the other properties are unchecked.", "properties": {"barrier for holes": {"bar": "missed, with an error in a change of 0.63 eV, where 0.5 was allowed and predicting no change gives 1.03", "least_change_taken_as_resolved": "0.65 eV"}}, "failed": {"barrier for electrons": "an error in a change of 1.63 eV, against a bar of 0.50 and 1.60 for predicting no change"}}, "known_limit": "Against 12 measured cases on GaN and SiC, ten of this method's conduction edges were within about 0.8 eV, as often high as low. MgO's was about 3 eV too low, and that of an oxide of Al and Ti 1.5 eV too high. So a change in the barrier for electrons between insulators was no better than predicting none.", "caveats": ["By our own rule, a cell is partly crystallised if its cations' strongest Bragg peak is over half a perfect crystal's. Glassy ones have 0.15 to 0.4 of it, and some lie between.", "The hybrid's gaps of these glasses can miss those of real films by about 2 eV either way. Silica's is 9.9 eV against a measured 8.9 (Afanas'ev and Stesmans, 2000), and MgO's barriers on GaN are 2.3 eV for holes and 0.1 for electrons, against a measured 1.2 and 2.8 (Supardan and colleagues, 2019)."], "against_photoemission": "This very pair wasn't compared. In the check's HfO₂ on 4H-SiC, the insulator's conduction edge over the channel's valence edge is 0.23 eV above one group's measured value, and the barrier for holes is 0.57 eV above one group's measured value. Nitrogen moves the valence edge, and this design may miss by another amount.", "quench_ps": 13.8, "partly_crystallised": false, "strongest_bragg_peak_of_the_cations": 0.428, "barriers_ev": {"electrons": 0.285, "holes": 1.061}, "r2scan_gap_at_one_k_point_ev": 2.347, "largest_force_left_ev_angstrom": 0.09, "structure_from_learned_potential": {"lattice_angstrom": [[9.228, 5.328, 0.0], [-9.228, 5.328, 0.0], [0.0, 0.0, 43.911]], "sites_fractional": [["Si", 0.9998, 0.5032, 0.6256], ["Si", 0.1673, 0.8343, 0.6241], ["Si", 0.0024, 0.0045, 0.626], ["Si", 0.1669, 0.3364, 0.6248], ["Si", 0.334, 0.6683, 0.6245], ["Si", 0.3349, 0.1695, 0.6255], ["Si", 0.4996, 0.5019, 0.6253], ["Si", 0.6688, 0.8378, 0.624], ["Si", 0.5013, 0.0008, 0.6235], ["Si", 0.6666, 0.3379, 0.6238], ["Si", 0.8317, 0.6697, 0.625], ["Si", 0.8341, 0.1706, 0.6242], ["C", 0.1671, 0.6689, 0.6101], ["C", 0.3331, 0.0014, 0.6104], ["C", 0.1676, 0.1686, 0.6106], ["C", 0.3336, 0.5019, 0.6105], ["C", 0.5015, 0.8343, 0.61], ["C", 0.4992, 0.3352, 0.6101], ["C", 0.6666, 0.6697, 0.6104], ["C", 0.8357, 0.0038, 0.6106], ["C", 0.6676, 0.1698, 0.6101], ["C", 0.8337, 0.5044, 0.6103], ["C", 0.0006, 0.8361, 0.6112], ["C", 0.0001, 0.3361, 0.6104], ["Si", 0.1666, 0.667, 0.567], ["Si", 0.3329, 0.0002, 0.567], ["Si", 0.1668, 0.1669, 0.5673], ["Si", 0.3332, 0.5001, 0.5672], ["Si", 0.5002, 0.8331, 0.5668], ["Si", 0.4995, 0.3335, 0.567], ["Si", 0.6665, 0.667, 0.567], ["Si", 0.8341, 0.0008, 0.567], ["Si", 0.667, 0.1674, 0.5668], ["Si", 0.8335, 0.5011, 0.5671], ["Si", 0.0001, 0.8338, 0.5673], ["Si", 0.0, 0.3338, 0.5671], ["C", 0.1667, 0.5, 0.5525], ["C", 0.3333, 0.8333, 0.5525], ["C", 0.1667, 1.0, 0.5525], ["C", 0.3333, 0.3333, 0.5525], ["C", 0.5, 0.6667, 0.5525], ["C", 0.5, 0.1667, 0.5525], ["C", 0.6667, 0.5, 0.5525], ["C", 0.8333, 0.8333, 0.5525], ["C", 0.6667, 1.0, 0.5525], ["C", 0.8333, 0.3333, 0.5525], ["C", 0.0, 0.6667, 0.5525], ["C", 0.0, 0.1667, 0.5525], ["Si", 0.1667, 0.5, 0.5094], ["Si", 0.3333, 0.8333, 0.5094], ["Si", 0.1667, 1.0, 0.5094], ["Si", 0.3333, 0.3333, 0.5094], ["Si", 0.5, 0.6667, 0.5094], ["Si", 0.5, 0.1667, 0.5094], ["Si", 0.6667, 0.5, 0.5094], ["Si", 0.8333, 0.8333, 0.5094], ["Si", 0.6667, 1.0, 0.5094], ["Si", 0.8333, 0.3333, 0.5094], ["Si", 0.0, 0.6667, 0.5094], ["Si", 0.0, 0.1667, 0.5094], ["C", 0.1667, 0.6667, 0.495], ["C", 0.3333, 0.0, 0.495], ["C", 0.1667, 0.1667, 0.495], ["C", 0.3333, 0.5, 0.495], ["C", 0.5, 0.8333, 0.495], ["C", 0.5, 0.3333, 0.495], ["C", 0.6667, 0.6667, 0.495], ["C", 0.8333, 0.0, 0.495], ["C", 0.6667, 0.1667, 0.495], ["C", 0.8333, 0.5, 0.495], ["C", 0.0, 0.8333, 0.495], ["C", 0.0, 0.3333, 0.495], ["Si", 0.1667, 0.6667, 0.4521], ["Si", 0.3333, 0.0, 0.4521], ["Si", 0.1667, 0.1667, 0.4521], ["Si", 0.3333, 0.5, 0.4521], ["Si", 0.5, 0.8333, 0.4521], ["Si", 0.5, 0.3333, 0.4521], ["Si", 0.6667, 0.6667, 0.4521], ["Si", 0.8333, 0.0, 0.4521], ["Si", 0.6667, 0.1667, 0.4521], ["Si", 0.8333, 0.5, 0.4521], ["Si", 0.0, 0.8333, 0.4521], ["Si", 0.0, 0.3333, 0.4521], ["C", 1.0, 0.5, 0.4379], ["C", 0.1667, 0.8333, 0.4379], ["C", 0.0, 0.0, 0.4379], ["C", 0.1667, 0.3333, 0.4379], ["C", 0.3333, 0.6667, 0.4379], ["C", 0.3333, 0.1667, 0.4379], ["C", 0.5, 0.5, 0.4379], ["C", 0.6667, 0.8333, 0.4379], ["C", 0.5, 1.0, 0.4379], ["C", 0.6667, 0.3333, 0.4379], ["C", 0.8333, 0.6667, 0.4379], ["C", 0.8333, 0.1667, 0.4379], ["Si", 1.0, 0.5, 0.3947], ["Si", 0.1667, 0.8333, 0.3947], ["Si", 0.0, 0.0, 0.3947], ["Si", 0.1667, 0.3333, 0.3947], ["Si", 0.3333, 0.6667, 0.3947], ["Si", 0.3333, 0.1667, 0.3947], ["Si", 0.5, 0.5, 0.3947], ["Si", 0.6667, 0.8333, 0.3947], ["Si", 0.5, 1.0, 0.3947], ["Si", 0.6667, 0.3333, 0.3947], ["Si", 0.8333, 0.6667, 0.3947], ["Si", 0.8333, 0.1667, 0.3947], ["C", 0.1667, 0.6667, 0.3804], ["C", 0.3333, 0.0, 0.3804], ["C", 0.1667, 0.1667, 0.3804], ["C", 0.3333, 0.5, 0.3804], ["C", 0.5, 0.8333, 0.3804], ["C", 0.5, 0.3333, 0.3804], ["C", 0.6667, 0.6667, 0.3804], ["C", 0.8333, 0.0, 0.3804], ["C", 0.6667, 0.1667, 0.3804], ["C", 0.8333, 0.5, 0.3804], ["C", 0.0, 0.8333, 0.3804], ["C", 0.0, 0.3333, 0.3804], ["H", 0.1667, 0.6667, 0.356], ["H", 0.3333, 0.0, 0.356], ["H", 0.1667, 0.1667, 0.356], ["H", 0.3333, 0.5, 0.356], ["H", 0.5, 0.8333, 0.356], ["H", 0.5, 0.3333, 0.356], ["H", 0.6667, 0.6667, 0.356], ["H", 0.8333, 0.0, 0.356], ["H", 0.6667, 0.1667, 0.356], ["H", 0.8333, 0.5, 0.356], ["H", 0.0, 0.8333, 0.356], ["H", 0.0, 0.3333, 0.356], ["Si", 0.9977, 0.5006, 0.0011], ["Si", 0.1636, 0.8312, 0.0003], ["Si", 0.9986, 1.0, 0.0004], ["Si", 0.1673, 0.3351, 0.0], ["Si", 0.3324, 0.6661, 0.9987], ["Si", 0.3256, 0.1651, 0.0022], ["Si", 0.4988, 0.5014, 0.0005], ["Si", 0.6648, 0.8354, 0.9997], ["Si", 0.4963, 0.0025, 0.9979], ["Si", 0.6604, 0.3344, 0.9989], ["Si", 0.8321, 0.6695, 0.9994], ["Si", 0.8321, 0.17, 0.0014], ["C", 0.1661, 0.6666, 0.0142], ["C", 0.3304, 0.9983, 0.0141], ["C", 0.1608, 0.1664, 0.0151], ["C", 0.3331, 0.5019, 0.0144], ["C", 0.4983, 0.8359, 0.0127], ["C", 0.4957, 0.3336, 0.0147], ["C", 0.666, 0.6693, 0.0138], ["C", 0.8318, 0.001, 0.0138], ["C", 0.6633, 0.1674, 0.0136], ["C", 0.83, 0.5013, 0.0136], ["C", 0.9988, 0.8339, 0.0142], ["C", 0.9996, 0.3348, 0.0145], ["Si", 0.1669, 0.6668, 0.0573], ["Si", 0.3332, 0.9993, 0.0573], ["Si", 0.1654, 0.1666, 0.0578], ["Si", 0.3334, 0.5005, 0.0573], ["Si", 0.4997, 0.834, 0.0567], ["Si", 0.4996, 0.3336, 0.0575], ["Si", 0.6665, 0.6672, 0.0572], ["Si", 0.833, 1.0, 0.0574], ["Si", 0.6656, 0.1666, 0.057], ["Si", 0.8325, 0.5002, 0.057], ["Si", 0.9999, 0.8333, 0.0574], ["Si", 0.0001, 0.3337, 0.0576], ["C", 0.1667, 0.5, 0.0716], ["C", 0.3333, 0.8333, 0.0716], ["C", 0.1667, 1.0, 0.0716], ["C", 0.3333, 0.3333, 0.0716], ["C", 0.5, 0.6667, 0.0716], ["C", 0.5, 0.1667, 0.0716], ["C", 0.6667, 0.5, 0.0716], ["C", 0.8333, 0.8333, 0.0716], ["C", 0.6667, 1.0, 0.0716], ["C", 0.8333, 0.3333, 0.0716], ["C", 0.0, 0.6667, 0.0716], ["C", 0.0, 0.1667, 0.0716], ["Si", 0.1667, 0.5, 0.1147], ["Si", 0.3333, 0.8333, 0.1147], ["Si", 0.1667, 1.0, 0.1147], ["Si", 0.3333, 0.3333, 0.1147], ["Si", 0.5, 0.6667, 0.1147], ["Si", 0.5, 0.1667, 0.1147], ["Si", 0.6667, 0.5, 0.1147], ["Si", 0.8333, 0.8333, 0.1147], ["Si", 0.6667, 1.0, 0.1147], ["Si", 0.8333, 0.3333, 0.1147], ["Si", 0.0, 0.6667, 0.1147], ["Si", 0.0, 0.1667, 0.1147], ["C", 0.1667, 0.6667, 0.129], ["C", 0.3333, 0.0, 0.129], ["C", 0.1667, 0.1667, 0.129], ["C", 0.3333, 0.5, 0.129], ["C", 0.5, 0.8333, 0.129], ["C", 0.5, 0.3333, 0.129], ["C", 0.6667, 0.6667, 0.129], ["C", 0.8333, 0.0, 0.129], ["C", 0.6667, 0.1667, 0.129], ["C", 0.8333, 0.5, 0.129], ["C", 0.0, 0.8333, 0.129], ["C", 0.0, 0.3333, 0.129], ["Si", 0.1667, 0.6667, 0.172], ["Si", 0.3333, 0.0, 0.172], ["Si", 0.1667, 0.1667, 0.172], ["Si", 0.3333, 0.5, 0.172], ["Si", 0.5, 0.8333, 0.172], ["Si", 0.5, 0.3333, 0.172], ["Si", 0.6667, 0.6667, 0.172], ["Si", 0.8333, 0.0, 0.172], ["Si", 0.6667, 0.1667, 0.172], ["Si", 0.8333, 0.5, 0.172], ["Si", 0.0, 0.8333, 0.172], ["Si", 0.0, 0.3333, 0.172], ["C", 1.0, 0.5, 0.1862], ["C", 0.1667, 0.8333, 0.1862], ["C", 0.0, 0.0, 0.1862], ["C", 0.1667, 0.3333, 0.1862], ["C", 0.3333, 0.6667, 0.1862], ["C", 0.3333, 0.1667, 0.1862], ["C", 0.5, 0.5, 0.1862], ["C", 0.6667, 0.8333, 0.1862], ["C", 0.5, 1.0, 0.1862], ["C", 0.6667, 0.3333, 0.1862], ["C", 0.8333, 0.6667, 0.1862], ["C", 0.8333, 0.1667, 0.1862], ["Si", 1.0, 0.5, 0.2294], ["Si", 0.1667, 0.8333, 0.2294], ["Si", 0.0, 0.0, 0.2294], ["Si", 0.1667, 0.3333, 0.2294], ["Si", 0.3333, 0.6667, 0.2294], ["Si", 0.3333, 0.1667, 0.2294], ["Si", 0.5, 0.5, 0.2294], ["Si", 0.6667, 0.8333, 0.2294], ["Si", 0.5, 1.0, 0.2294], ["Si", 0.6667, 0.3333, 0.2294], ["Si", 0.8333, 0.6667, 0.2294], ["Si", 0.8333, 0.1667, 0.2294], ["C", 0.1667, 0.6667, 0.2437], ["C", 0.3333, 0.0, 0.2437], ["C", 0.1667, 0.1667, 0.2437], ["C", 0.3333, 0.5, 0.2437], ["C", 0.5, 0.8333, 0.2437], ["C", 0.5, 0.3333, 0.2437], ["C", 0.6667, 0.6667, 0.2437], ["C", 0.8333, 0.0, 0.2437], ["C", 0.6667, 0.1667, 0.2437], ["C", 0.8333, 0.5, 0.2437], ["C", 0.0, 0.8333, 0.2437], ["C", 0.0, 0.3333, 0.2437], ["H", 0.1667, 0.6667, 0.2681], ["H", 0.3333, 0.0, 0.2681], ["H", 0.1667, 0.1667, 0.2681], ["H", 0.3333, 0.5, 0.2681], ["H", 0.5, 0.8333, 0.2681], ["H", 0.5, 0.3333, 0.2681], ["H", 0.6667, 0.6667, 0.2681], ["H", 0.8333, 0.0, 0.2681], ["H", 0.6667, 0.1667, 0.2681], ["H", 0.8333, 0.5, 0.2681], ["H", 0.0, 0.8333, 0.2681], ["H", 0.0, 0.3333, 0.2681], ["N", 0.3611, 0.5226, 0.7791], ["Mg", 0.6858, 0.496, 0.8095], ["O", 0.6911, 0.0144, 0.7243], ["O", 0.3957, 0.3301, 0.9111], ["O", 0.8381, 0.1756, 0.9633], ["O", 0.6832, 0.1876, 0.7921], ["Hf", 0.2206, 0.6306, 0.8657], ["N", 0.8312, 0.1386, 0.8475], ["O", 0.6699, 0.3437, 0.6613], ["O", 0.3463, 0.6527, 0.8318], ["O", 0.506, 0.5111, 0.9627], ["O", 0.991, 0.9898, 0.962], ["Hf", 0.8599, 0.5147, 0.8761], ["O", 0.0092, 0.147, 0.7202], ["O", 0.8355, 0.3336, 0.7288], ["Hf", 0.6458, 0.1527, 0.7443], ["Hf", 0.3532, 0.6665, 0.7506], ["N", 0.1648, 0.2047, 0.7865], ["Hf", 0.494, 0.8221, 0.927], ["Hf", 0.9895, 0.5025, 0.7513], ["O", 0.4986, 0.9947, 0.6604], ["O", 0.1707, 0.5317, 0.7261], ["O", 0.8378, 0.8353, 0.9107], ["Hf", 0.3246, 0.4625, 0.9306], ["O", 0.4989, 0.1543, 0.8947], ["Hf", 0.6319, 0.6737, 0.6915], ["O", 0.3292, 0.6718, 0.6619], ["Mg", 0.3329, 0.8189, 0.8116], ["Hf", 0.1832, 0.1981, 0.6904], ["N", 0.8335, 0.3258, 0.8975], ["N", 0.6813, 0.9879, 0.904], ["O", 0.845, 0.5245, 0.7789], ["N", 0.6744, 0.8342, 0.8384], ["Hf", 0.6773, 0.0008, 0.814], ["N", 0.0073, 0.6848, 0.725], ["Hf", 0.0046, 0.0486, 0.7615], ["O", 0.9964, 0.4981, 0.9634], ["O", 0.4868, 0.0082, 0.9597], ["Hf", 0.1777, 0.3888, 0.8033], ["N", 0.5035, 0.6497, 0.9117], ["O", 0.9924, 0.666, 0.9093], ["N", 0.0027, 0.0081, 0.6662], ["Hf", 0.8341, 0.0211, 0.6918], ["O", 0.8205, 0.0114, 0.7795], ["Hf", 0.157, 0.6407, 0.9341], ["O", 0.3469, 0.3182, 0.7193], ["Hf", 0.0296, 0.8579, 0.9304], ["O", 0.6616, 0.5315, 0.7191], ["Mg", 0.3769, 0.3471, 0.763], ["Mg", 0.8277, 0.3386, 0.683], ["Hf", 0.5267, 0.6551, 0.8132], ["O", 0.6802, 0.5035, 0.8972], ["N", 0.8307, 0.8383, 0.7193], ["O", 0.0075, 0.9615, 0.8455], ["Hf", 0.4623, 0.1361, 0.8059], ["O", 0.8333, 0.6847, 0.9617], ["N", 0.5097, 0.5065, 0.6641], ["Hf", 0.4674, 0.1884, 0.9389], ["O", 0.5154, 0.327, 0.7888], ["O", 0.9837, 0.1274, 0.9017], ["Hf", 0.0267, 0.8138, 0.8215], ["O", 0.8296, 0.1692, 0.6628], ["O", 0.4347, 0.0279, 0.7654], ["N", 0.3305, 0.6641, 0.9593], ["N", 0.6473, 0.3274, 0.9602], ["N", 0.1752, 0.3355, 0.8477], ["Hf", 0.9919, 0.8283, 0.6917], ["Hf", 0.3752, 0.0147, 0.6901], ["O", 0.1818, 0.3405, 0.9633], ["Mg", 0.173, 0.1515, 0.833], ["O", 0.2462, 0.9632, 0.8023], ["O", 0.0077, 0.4771, 0.8511], ["O", 0.5194, 0.7074, 0.7239], ["O", 0.0055, 0.3921, 0.7875], ["O", 0.1675, 0.3307, 0.6621], ["Hf", 0.2048, 0.8848, 0.7551], ["O", 0.1669, 0.8318, 0.664], ["Hf", 0.6665, 0.6308, 0.9291], ["O", 0.3131, 0.8341, 0.7191], ["Hf", 0.0186, 0.3053, 0.8772], ["N", 0.3401, 0.1698, 0.6654], ["O", 0.681, 0.8494, 0.6627], ["Hf", 0.6739, 0.1447, 0.8764], ["N", 0.0009, 0.8559, 0.7749], ["Mg", 0.6748, 0.855, 0.7516], ["O", 0.8309, 0.6874, 0.6632], ["O", 0.1473, 0.8152, 0.9622], ["Hf", 0.8265, 0.6741, 0.7511], ["Hf", 0.1684, 0.6457, 0.6882], ["O", 0.859, 0.6333, 0.8384], ["O", 0.1743, 0.9973, 0.718], ["Hf", 0.3163, 0.9594, 0.873], ["Hf", 0.8421, 0.0281, 0.9353], ["O", 0.3562, 0.166, 0.8469], ["O", 0.1905, 0.9839, 0.9045], ["N", 0.0007, 0.5058, 0.6642], ["N", 0.5303, 0.1815, 0.7131], ["Mg", 0.8275, 0.3406, 0.9425], ["O", 0.5177, 0.8249, 0.7838], ["N", 0.1753, 0.7839, 0.8476], ["O", 0.6708, 0.8463, 0.9612], ["N", 0.3204, 0.7982, 0.9012], ["Hf", 0.8283, 0.9509, 0.8676], ["Hf", 0.4974, 0.352, 0.8701], ["O", 0.2029, 0.7068, 0.7752], ["O", 0.5317, 0.5005, 0.8392], ["O", 0.3082, 0.1523, 0.9655], ["O", 0.6808, 0.3447, 0.8472], ["Mg", 0.8501, 0.3447, 0.8165], ["Hf", 0.5228, 0.3518, 0.6921], ["N", 0.1645, 0.4866, 0.9058], ["O", 0.6796, 0.6641, 0.7827], ["N", 0.5049, 0.0089, 0.8396]]}, "structure_after_r2scan": {"lattice_angstrom": [[9.228, 5.328, 0.0], [-9.228, 5.328, 0.0], [0.0, 0.0, 43.911]], "sites_fractional": [["Si", 0.0008, 0.5013, 0.6254], ["Si", 0.1685, 0.8324, 0.6239], ["Si", 0.0033, 0.0026, 0.626], ["Si", 0.1682, 0.3345, 0.6246], ["Si", 0.335, 0.6668, 0.6241], ["Si", 0.3365, 0.1676, 0.6255], ["Si", 0.5009, 0.4999, 0.6252], ["Si", 0.6695, 0.8363, 0.6239], ["Si", 0.5019, 0.9991, 0.6231], ["Si", 0.6679, 0.3361, 0.6235], ["Si", 0.8327, 0.6681, 0.6246], ["Si", 0.8348, 0.1685, 0.6241], ["C", 0.1682, 0.6675, 0.6098], ["C", 0.334, 0.9999, 0.6102], ["C", 0.1689, 0.1673, 0.6106], ["C", 0.3344, 0.5003, 0.6103], ["C", 0.5024, 0.833, 0.6098], ["C", 0.5006, 0.3335, 0.6099], ["C", 0.6675, 0.6686, 0.6102], ["C", 0.8363, 0.0022, 0.6105], ["C", 0.6684, 0.1681, 0.6099], ["C", 0.8346, 0.5029, 0.6101], ["C", 0.0018, 0.8346, 0.611], ["C", 0.0011, 0.3342, 0.6103], ["Si", 0.1666, 0.6666, 0.5669], ["Si", 0.333, 1.0, 0.567], ["Si", 0.167, 0.1665, 0.5673], ["Si", 0.3335, 0.4998, 0.5672], ["Si", 0.5004, 0.8328, 0.5668], ["Si", 0.4996, 0.3332, 0.567], ["Si", 0.6665, 0.6667, 0.567], ["Si", 0.8342, 0.0006, 0.5671], ["Si", 0.6671, 0.167, 0.5668], ["Si", 0.8336, 0.5008, 0.5671], ["Si", 0.0004, 0.8336, 0.5672], ["Si", 0.0002, 0.3335, 0.5672], ["C", 0.1667, 0.5, 0.5525], ["C", 0.3333, 0.8333, 0.5525], ["C", 0.1667, 1.0, 0.5525], ["C", 0.3333, 0.3333, 0.5525], ["C", 0.5, 0.6667, 0.5525], ["C", 0.5, 0.1667, 0.5525], ["C", 0.6667, 0.5, 0.5525], ["C", 0.8333, 0.8333, 0.5525], ["C", 0.6667, 1.0, 0.5525], ["C", 0.8333, 0.3333, 0.5525], ["C", 0.0, 0.6667, 0.5525], ["C", 0.0, 0.1667, 0.5525], ["Si", 0.1667, 0.5, 0.5094], ["Si", 0.3333, 0.8333, 0.5094], ["Si", 0.1667, 1.0, 0.5094], ["Si", 0.3333, 0.3333, 0.5094], ["Si", 0.5, 0.6667, 0.5094], ["Si", 0.5, 0.1667, 0.5094], ["Si", 0.6667, 0.5, 0.5094], ["Si", 0.8333, 0.8333, 0.5094], ["Si", 0.6667, 1.0, 0.5094], ["Si", 0.8333, 0.3333, 0.5094], ["Si", 0.0, 0.6667, 0.5094], ["Si", 0.0, 0.1667, 0.5094], ["C", 0.1667, 0.6667, 0.495], ["C", 0.3333, 0.0, 0.495], ["C", 0.1667, 0.1667, 0.495], ["C", 0.3333, 0.5, 0.495], ["C", 0.5, 0.8333, 0.495], ["C", 0.5, 0.3333, 0.495], ["C", 0.6667, 0.6667, 0.495], ["C", 0.8333, 0.0, 0.495], ["C", 0.6667, 0.1667, 0.495], ["C", 0.8333, 0.5, 0.495], ["C", 0.0, 0.8333, 0.495], ["C", 0.0, 0.3333, 0.495], ["Si", 0.1667, 0.6667, 0.4521], ["Si", 0.3333, 0.0, 0.4521], ["Si", 0.1667, 0.1667, 0.4521], ["Si", 0.3333, 0.5, 0.4521], ["Si", 0.5, 0.8333, 0.4521], ["Si", 0.5, 0.3333, 0.4521], ["Si", 0.6667, 0.6667, 0.4521], ["Si", 0.8333, 0.0, 0.4521], ["Si", 0.6667, 0.1667, 0.4521], ["Si", 0.8333, 0.5, 0.4521], ["Si", 0.0, 0.8333, 0.4521], ["Si", 0.0, 0.3333, 0.4521], ["C", 1.0, 0.5, 0.4379], ["C", 0.1667, 0.8333, 0.4379], ["C", 0.0, 0.0, 0.4379], ["C", 0.1667, 0.3333, 0.4379], ["C", 0.3333, 0.6667, 0.4379], ["C", 0.3333, 0.1667, 0.4379], ["C", 0.5, 0.5, 0.4379], ["C", 0.6667, 0.8333, 0.4379], ["C", 0.5, 1.0, 0.4379], ["C", 0.6667, 0.3333, 0.4379], ["C", 0.8333, 0.6667, 0.4379], ["C", 0.8333, 0.1667, 0.4379], ["Si", 1.0, 0.5, 0.3947], ["Si", 0.1667, 0.8333, 0.3947], ["Si", 0.0, 0.0, 0.3947], ["Si", 0.1667, 0.3333, 0.3947], ["Si", 0.3333, 0.6667, 0.3947], ["Si", 0.3333, 0.1667, 0.3947], ["Si", 0.5, 0.5, 0.3947], ["Si", 0.6667, 0.8333, 0.3947], ["Si", 0.5, 1.0, 0.3947], ["Si", 0.6667, 0.3333, 0.3947], ["Si", 0.8333, 0.6667, 0.3947], ["Si", 0.8333, 0.1667, 0.3947], ["C", 0.1667, 0.6667, 0.3804], ["C", 0.3333, 0.0, 0.3804], ["C", 0.1667, 0.1667, 0.3804], ["C", 0.3333, 0.5, 0.3804], ["C", 0.5, 0.8333, 0.3804], ["C", 0.5, 0.3333, 0.3804], ["C", 0.6667, 0.6667, 0.3804], ["C", 0.8333, 0.0, 0.3804], ["C", 0.6667, 0.1667, 0.3804], ["C", 0.8333, 0.5, 0.3804], ["C", 0.0, 0.8333, 0.3804], ["C", 0.0, 0.3333, 0.3804], ["H", 0.1667, 0.6667, 0.356], ["H", 0.3333, 0.0, 0.356], ["H", 0.1667, 0.1667, 0.356], ["H", 0.3333, 0.5, 0.356], ["H", 0.5, 0.8333, 0.356], ["H", 0.5, 0.3333, 0.356], ["H", 0.6667, 0.6667, 0.356], ["H", 0.8333, 0.0, 0.356], ["H", 0.6667, 0.1667, 0.356], ["H", 0.8333, 0.5, 0.356], ["H", 0.0, 0.8333, 0.356], ["H", 0.0, 0.3333, 0.356], ["Si", 0.9977, 0.4979, 0.0008], ["Si", 0.1638, 0.8287, 0.9999], ["Si", 0.9994, 0.9973, 0.0001], ["Si", 0.1677, 0.3326, 1.0], ["Si", 0.3327, 0.6633, 0.9982], ["Si", 0.3263, 0.1632, 0.0018], ["Si", 0.4987, 0.4988, 0.0005], ["Si", 0.6647, 0.8331, 0.9995], ["Si", 0.4967, 0.0003, 0.9978], ["Si", 0.6606, 0.3322, 0.9984], ["Si", 0.8322, 0.6668, 0.9992], ["Si", 0.8327, 0.1673, 0.001], ["C", 0.1662, 0.6644, 0.0139], ["C", 0.3305, 0.9965, 0.014], ["C", 0.1615, 0.1641, 0.0149], ["C", 0.3333, 0.4996, 0.0144], ["C", 0.4983, 0.8336, 0.0126], ["C", 0.4961, 0.3315, 0.0145], ["C", 0.6661, 0.6672, 0.0137], ["C", 0.8324, 0.9989, 0.0136], ["C", 0.6642, 0.1657, 0.0134], ["C", 0.8303, 0.4991, 0.0135], ["C", 0.9991, 0.8316, 0.014], ["C", 0.9998, 0.3325, 0.0144], ["Si", 0.1669, 0.6663, 0.0571], ["Si", 0.333, 0.9988, 0.0571], ["Si", 0.1654, 0.1662, 0.0576], ["Si", 0.3333, 0.5001, 0.0572], ["Si", 0.4995, 0.8335, 0.0566], ["Si", 0.4995, 0.3332, 0.0573], ["Si", 0.6665, 0.6668, 0.0571], ["Si", 0.8331, 0.9997, 0.0572], ["Si", 0.6657, 0.1663, 0.0568], ["Si", 0.8324, 0.4997, 0.0569], ["Si", 1.0, 0.833, 0.0572], ["Si", 0.0002, 0.3333, 0.0574], ["C", 0.1667, 0.5, 0.0716], ["C", 0.3333, 0.8333, 0.0716], ["C", 0.1667, 1.0, 0.0716], ["C", 0.3333, 0.3333, 0.0716], ["C", 0.5, 0.6667, 0.0716], ["C", 0.5, 0.1667, 0.0716], ["C", 0.6667, 0.5, 0.0716], ["C", 0.8333, 0.8333, 0.0716], ["C", 0.6667, 1.0, 0.0716], ["C", 0.8333, 0.3333, 0.0716], ["C", 0.0, 0.6667, 0.0716], ["C", 0.0, 0.1667, 0.0716], ["Si", 0.1667, 0.5, 0.1147], ["Si", 0.3333, 0.8333, 0.1147], ["Si", 0.1667, 1.0, 0.1147], ["Si", 0.3333, 0.3333, 0.1147], ["Si", 0.5, 0.6667, 0.1147], ["Si", 0.5, 0.1667, 0.1147], ["Si", 0.6667, 0.5, 0.1147], ["Si", 0.8333, 0.8333, 0.1147], ["Si", 0.6667, 1.0, 0.1147], ["Si", 0.8333, 0.3333, 0.1147], ["Si", 0.0, 0.6667, 0.1147], ["Si", 0.0, 0.1667, 0.1147], ["C", 0.1667, 0.6667, 0.129], ["C", 0.3333, 0.0, 0.129], ["C", 0.1667, 0.1667, 0.129], ["C", 0.3333, 0.5, 0.129], ["C", 0.5, 0.8333, 0.129], ["C", 0.5, 0.3333, 0.129], ["C", 0.6667, 0.6667, 0.129], ["C", 0.8333, 0.0, 0.129], ["C", 0.6667, 0.1667, 0.129], ["C", 0.8333, 0.5, 0.129], ["C", 0.0, 0.8333, 0.129], ["C", 0.0, 0.3333, 0.129], ["Si", 0.1667, 0.6667, 0.172], ["Si", 0.3333, 0.0, 0.172], ["Si", 0.1667, 0.1667, 0.172], ["Si", 0.3333, 0.5, 0.172], ["Si", 0.5, 0.8333, 0.172], ["Si", 0.5, 0.3333, 0.172], ["Si", 0.6667, 0.6667, 0.172], ["Si", 0.8333, 0.0, 0.172], ["Si", 0.6667, 0.1667, 0.172], ["Si", 0.8333, 0.5, 0.172], ["Si", 0.0, 0.8333, 0.172], ["Si", 0.0, 0.3333, 0.172], ["C", 1.0, 0.5, 0.1862], ["C", 0.1667, 0.8333, 0.1862], ["C", 0.0, 0.0, 0.1862], ["C", 0.1667, 0.3333, 0.1862], ["C", 0.3333, 0.6667, 0.1862], ["C", 0.3333, 0.1667, 0.1862], ["C", 0.5, 0.5, 0.1862], ["C", 0.6667, 0.8333, 0.1862], ["C", 0.5, 1.0, 0.1862], ["C", 0.6667, 0.3333, 0.1862], ["C", 0.8333, 0.6667, 0.1862], ["C", 0.8333, 0.1667, 0.1862], ["Si", 1.0, 0.5, 0.2294], ["Si", 0.1667, 0.8333, 0.2294], ["Si", 0.0, 0.0, 0.2294], ["Si", 0.1667, 0.3333, 0.2294], ["Si", 0.3333, 0.6667, 0.2294], ["Si", 0.3333, 0.1667, 0.2294], ["Si", 0.5, 0.5, 0.2294], ["Si", 0.6667, 0.8333, 0.2294], ["Si", 0.5, 1.0, 0.2294], ["Si", 0.6667, 0.3333, 0.2294], ["Si", 0.8333, 0.6667, 0.2294], ["Si", 0.8333, 0.1667, 0.2294], ["C", 0.1667, 0.6667, 0.2437], ["C", 0.3333, 0.0, 0.2437], ["C", 0.1667, 0.1667, 0.2437], ["C", 0.3333, 0.5, 0.2437], ["C", 0.5, 0.8333, 0.2437], ["C", 0.5, 0.3333, 0.2437], ["C", 0.6667, 0.6667, 0.2437], ["C", 0.8333, 0.0, 0.2437], ["C", 0.6667, 0.1667, 0.2437], ["C", 0.8333, 0.5, 0.2437], ["C", 0.0, 0.8333, 0.2437], ["C", 0.0, 0.3333, 0.2437], ["H", 0.1667, 0.6667, 0.2681], ["H", 0.3333, 0.0, 0.2681], ["H", 0.1667, 0.1667, 0.2681], ["H", 0.3333, 0.5, 0.2681], ["H", 0.5, 0.8333, 0.2681], ["H", 0.5, 0.3333, 0.2681], ["H", 0.6667, 0.6667, 0.2681], ["H", 0.8333, 0.0, 0.2681], ["H", 0.6667, 0.1667, 0.2681], ["H", 0.8333, 0.5, 0.2681], ["H", 0.0, 0.8333, 0.2681], ["H", 0.0, 0.3333, 0.2681], ["N", 0.3621, 0.5097, 0.7785], ["Mg", 0.688, 0.4831, 0.8085], ["O", 0.6919, 0.0092, 0.724], ["O", 0.4013, 0.3249, 0.9107], ["O", 0.8386, 0.1709, 0.9629], ["O", 0.6853, 0.1756, 0.792], ["Hf", 0.2225, 0.6182, 0.8654], ["N", 0.8326, 0.1268, 0.8471], ["O", 0.6722, 0.3405, 0.6609], ["O", 0.3429, 0.635, 0.8306], ["O", 0.505, 0.5054, 0.9628], ["O", 0.9914, 0.9843, 0.9618], ["Hf", 0.8633, 0.5052, 0.8757], ["O", 0.0113, 0.1416, 0.7201], ["O", 0.8403, 0.327, 0.7285], ["Hf", 0.6485, 0.1484, 0.744], ["Hf", 0.3556, 0.655, 0.7506], ["N", 0.1662, 0.1942, 0.7866], ["Hf", 0.4963, 0.8114, 0.9265], ["Hf", 0.9937, 0.4942, 0.7516], ["O", 0.4979, 0.991, 0.6599], ["O", 0.1726, 0.5238, 0.7255], ["O", 0.8356, 0.8226, 0.9107], ["Hf", 0.3252, 0.4531, 0.9304], ["O", 0.5001, 0.1434, 0.8945], ["Hf", 0.6345, 0.6699, 0.6907], ["O", 0.3304, 0.6696, 0.6613], ["Mg", 0.3333, 0.8056, 0.8113], ["Hf", 0.1859, 0.1951, 0.6903], ["N", 0.8349, 0.315, 0.8971], ["N", 0.683, 0.9764, 0.9035], ["O", 0.8462, 0.5157, 0.7776], ["N", 0.6778, 0.8221, 0.8377], ["Hf", 0.6786, 0.9882, 0.8136], ["N", 0.0105, 0.6779, 0.7245], ["Hf", 0.0059, 0.0393, 0.7611], ["O", 0.9958, 0.493, 0.9632], ["O", 0.4879, 0.0064, 0.9597], ["Hf", 0.1805, 0.3793, 0.8039], ["N", 0.5062, 0.6395, 0.9111], ["O", 0.9937, 0.6572, 0.9089], ["N", 0.0048, 0.0047, 0.6661], ["Hf", 0.8364, 0.0192, 0.6916], ["O", 0.8214, 0.0007, 0.7788], ["Hf", 0.1571, 0.6322, 0.9339], ["O", 0.3498, 0.3124, 0.7191], ["Hf", 0.0288, 0.8497, 0.9302], ["O", 0.6666, 0.5275, 0.7178], ["Mg", 0.3757, 0.3329, 0.763], ["Mg", 0.8301, 0.3366, 0.6831], ["Hf", 0.5291, 0.6425, 0.8128], ["O", 0.6837, 0.4948, 0.8959], ["N", 0.8327, 0.8333, 0.7189], ["O", 0.0066, 0.9476, 0.8454], ["Hf", 0.4629, 0.1232, 0.8056], ["O", 0.8331, 0.6783, 0.9616], ["N", 0.5117, 0.5018, 0.6638], ["Hf", 0.4685, 0.1811, 0.9386], ["O", 0.5191, 0.3137, 0.7874], ["O", 0.9843, 0.1141, 0.9017], ["Hf", 0.0292, 0.8033, 0.821], ["O", 0.8316, 0.1664, 0.6625], ["O", 0.436, 0.0188, 0.7644], ["N", 0.332, 0.6579, 0.9588], ["N", 0.6474, 0.3252, 0.9594], ["N", 0.1792, 0.3236, 0.8483], ["Hf", 0.9946, 0.8242, 0.6913], ["Hf", 0.3768, 0.0089, 0.6903], ["O", 0.1815, 0.3354, 0.9632], ["Mg", 0.1732, 0.1388, 0.8333], ["O", 0.2473, 0.9491, 0.8019], ["O", 0.0106, 0.4643, 0.8511], ["O", 0.5203, 0.7004, 0.7233], ["O", 0.0077, 0.381, 0.7877], ["O", 0.1694, 0.327, 0.6619], ["Hf", 0.2058, 0.8739, 0.7546], ["O", 0.1687, 0.8285, 0.6635], ["Hf", 0.6667, 0.6151, 0.9288], ["O", 0.3144, 0.8269, 0.7183], ["Hf", 0.0205, 0.2921, 0.8775], ["N", 0.3417, 0.1657, 0.6653], ["O", 0.6829, 0.8466, 0.6624], ["Hf", 0.6745, 0.1326, 0.8762], ["N", 0.0026, 0.8473, 0.7745], ["Mg", 0.6755, 0.8474, 0.7509], ["O", 0.8323, 0.6857, 0.6626], ["O", 0.148, 0.8104, 0.9619], ["Hf", 0.8278, 0.6656, 0.7506], ["Hf", 0.1701, 0.6395, 0.6882], ["O", 0.863, 0.6193, 0.8372], ["O", 0.177, 0.9912, 0.7178], ["Hf", 0.3162, 0.9464, 0.8732], ["Hf", 0.8426, 0.0217, 0.9356], ["O", 0.3578, 0.1548, 0.8462], ["O", 0.1896, 0.9729, 0.9043], ["N", 0.0017, 0.5042, 0.6639], ["N", 0.5353, 0.1772, 0.7123], ["Mg", 0.8281, 0.3348, 0.9421], ["O", 0.5183, 0.8128, 0.7835], ["N", 0.1777, 0.7709, 0.8473], ["O", 0.6703, 0.8432, 0.9611], ["N", 0.3222, 0.7873, 0.9006], ["Hf", 0.827, 0.9352, 0.868], ["Hf", 0.5002, 0.3404, 0.8693], ["O", 0.2039, 0.6959, 0.7745], ["O", 0.5338, 0.4866, 0.838], ["O", 0.3114, 0.1512, 0.965], ["O", 0.6823, 0.3317, 0.8466], ["Mg", 0.8516, 0.3281, 0.8173], ["Hf", 0.526, 0.3473, 0.6922], ["N", 0.1653, 0.4781, 0.906], ["O", 0.6789, 0.6519, 0.7821], ["N", 0.5055, 0.9959, 0.839]]}, "definitions": "The barrier for holes is the channel's valence edge less the insulator's, and that for electrons is the insulator's conduction edge less the channel's. By our own rule, the glass's valence edge passes over one filled level for every 20 anions, which in oxides usually puts it 0.2 to 0.7 eV under the highest, and with nitrogen can put it further. Its conduction edge passes over up to as many empty levels that are spread over fewer than ten atoms.", "run_times": ["r²SCAN and HSE06 on the channel's crystal (8 atoms): 8 s on 16 vCPUs (Intel Xeon).", "melt, quench and vibrations of the glass with PET-MAD, 6 runs (103 atoms): 2,665 to 5,043 s each on 4 vCPUs (AMD EPYC).", "r²SCAN relaxation of the glass in the DFT code, 6 runs (103 atoms): 160 to 564 s each on 16 vCPUs (AMD EPYC, Intel Xeon).", "levels of the glass in the DFT code, once with HSE06 and twice with dielectric-dependent PBE0, 6 runs (103 atoms): 505 to 885 s each on 16 vCPUs (AMD EPYC, Intel Xeon).", "melt and quench of the insulator on the channel with PET-MAD, 10 runs (281 atoms): 1,084 to 1,860 s each on 16 vCPUs (AMD EPYC).", "r²SCAN relaxation of the stack in the DFT code, 10 runs (377 atoms): 238 to 1,096 s each on 16 vCPUs (Intel Xeon)."]}